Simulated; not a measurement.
{"formula": "La4N2TeSe2", "space_group": "C2/m", "property": "effective masses", "method": {"name": "r²SCAN+rVV10 without spin–orbit coupling or phonons, as the bare bands' conductivity masses, averaged over each edge's carriers at 300 K", "program": "The DFT code and BoltzTraP2 26.3.1", "known_error": "In our tests against HSE06 with spin–orbit coupling, r²SCAN's mean masses were 8% off for the electrons of 12 semiconductors and 13% off for the holes of nine, which were mostly too light."}, "notes": ["A carrier's mass is the harmonic mean over directions.", "The distance to the next band is the least at one k-point, among the states within 0.1 eV of the edge.", "Spin–orbit coupling on its heavy atoms can change the masses markedly.", "Coordinates of k are in the reciprocal axes of the conventional cell.", "The remaining notes are on the crystal's structure and ground state.", "The gap in r²SCAN+rVV10 is typically 20 to 30% too narrow, by our tests."], "values": {"electron_mass_mₑ": 0.7, "electron_masses_by_direction_mₑ": {"along b": 0.33, "at 9° from c": 0.93, "at 9° from the normal to the bc plane": 4.9}, "electron_density_of_states_mass_mₑ": 1.3, "effective_density_of_conduction_states_at_300_K_per_cm3": 3.5e+19, "conduction_bottom_at": "zone-boundary point k = (1, 0, 0)", "distance_to_the_next_conduction_band_eV": 0.96, "hole_mass_mₑ": 1.1, "hole_masses_by_direction_mₑ": {"at 28° from the normal to the ab plane": 0.43, "along b": 2.7, "at 8° from [10−1]": 10}, "hole_density_of_states_mass_mₑ": 1.9, "effective_density_of_valence_states_at_300_K_per_cm3": 6.6e+19, "valence_top_at": "zone-boundary point k = (1, 0, −0.5)", "distance_to_the_next_valence_band_eV": 0.11}, "structure": {"cell": {"a": 16.632, "b": 4.073, "c": 8.637, "beta": 119.39}, "sites": [["La", "4i", 0.2297, 0, 0.3081], ["La", "4i", 0.474, 0, 0.6875], ["N", "4i", 0.3267, 0, 0.6183], ["Te", "2a", 0, 0, 0], ["Se", "4i", 0.117, 0, 0.6704]], "relaxed_in": "r²SCAN+rVV10", "starting_structure": "a calculated one from the Alexandria database"}, "ground_state": {"method": "r²SCAN+rVV10", "program": "dft", "energy_above_hull_meV_per_atom": 102, "magnetic_order": "none"}, "run_times": {"this_property": ["r²SCAN+rVV10 single point with band energies, 6 runs (9 atoms, 40 k-points): from 11 s (bands at 64 k-points) to 21 s (bands at 284 k-points) on 16 vCPUs (AMD EPYC), summing to 91 s.", "BoltzTraP2, band interpolation and Boltzmann transport (9 atoms, 4 bands, 659 irreducible k-points): 36 s on 4 vCPUs (AMD EPYC).", "Together these used 27 vCPU-minutes."]}}